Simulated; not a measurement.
{"formula": "CdCr2O4", "space_group": "Fd-3m", "property": "the electronic and static permittivities, Born charges and optical vibrations at Γ", "method": {"name": "the dielectric response, starting from the crystal as relaxed in r²SCAN+U (U = 1 eV on Cr)", "program": "our DFT code", "run_in": "r²SCAN+U, with HSE06's ε∞", "as_run": ["Our DFT code calculated the vibrations at Γ and the Born charges in r²SCAN+U, from the forces and the Berry phases with atoms moved, for the relaxed crystal, in its magnetic order. Perturbation theory here doesn't take that functional with spin, so the electronic permittivity is HSE06's, on the same structure. In our tests HSE06's electronic permittivity was 5% below the measured one in MnO, and 7 to 25% below PBEsol+U's in four oxides."], "by_quantity": ["birefringence: HSE06, on the structure from r²SCAN+U, of the electrons alone, at long wavelengths; in size", "electronic permittivity: HSE06, on the structure from r²SCAN+U", "refractive index: HSE06, on the structure from r²SCAN+U, of the electrons alone, at long wavelengths"], "in_general": "Perturbation theory gives the electronic permittivity and, except in most magnets, the Born charges. Where it can't take the ground state's functional, another stands in. Harmonic vibrations give the ions' part. Against measurements, r²SCAN's electronic permittivity was typically 5% off (HSE06's 2%), at worst 31% high or 66% low, and the top frequency 3%. Across 120 crystals, r²SCAN's static permittivity was typically 4% off below 20, and 21% above. Our DFT code gives the electrons' response and force constants. A repeat uses VASP. Our own scripts take slopes where runs give only forces or Berry phases, impose symmetry and sum rules, find the modes, and apply Gonze and Lee's formulas."}, "notes": ["Our DFT code calculated the vibrations at Γ and the Born charges in r²SCAN+U, from the forces and the Berry phases with atoms moved, for the relaxed crystal, in its magnetic order. Perturbation theory here doesn't take that functional with spin, so the electronic permittivity is HSE06's, on the same structure. In our tests HSE06's electronic permittivity was 5% below the measured one in MnO, and 7 to 25% below PBEsol+U's in four oxides."], "values": {"electronic_permittivity": "4.46 (in HSE06, on the structure from r²SCAN+U)", "static_permittivity": 9.9, "refractive_index": "2.113 (in HSE06, on the structure from r²SCAN+U)", "birefringence": "0 (in HSE06, on the structure from r²SCAN+U)", "lowest_optical_vibration_at_Γ_in_cm⁻¹": "132 (in r²SCAN+U)", "highest_vibration_at_Γ_without_the_longitudinal_shift_in_cm⁻¹": "692 (in r²SCAN+U)", "highest_vibration_at_Γ_with_the_longitudinal_shift_in_cm⁻¹": 692}, "structure": {"origin_choice": 2, "cell": {"a": 8.624}, "sites": [["Cd", "8a", 0.125, 0.125, 0.125], ["Cr", "16d", 0.5, 0.5, 0.5], ["O", "32e", 0.2685, 0.2685, 0.2685]], "relaxed_in": "r²SCAN+U (U = 1 eV on Cr)", "starting_structure": "a measured one from the Crystallography Open Database"}, "notes_on_the_results": {"notes": ["Electronic permittivity ε∞, with the ions held: 4.46. Well below the gap and above the vibrations, the mean gives a refractive index of 2.113.", "Born charges in e, as means over directions: Cd +2.38, Cr +3.10 (principal values +2.37, +2.37 and +4.56), O −2.15.", "Static permittivity, with the ions free and the cell held: 9.88. Of the 5.41 that the ions add to the mean, 3.20 comes from the vibration at 456 cm⁻¹ (kinetic energy 67% O and 32% Cr), 0.85 from that at 372 cm⁻¹ (86% Cr) and 0.85 from that at 154 cm⁻¹ (53% Cd, 31% Cr and 16% O). The polar vibrations' mean frequency, weighted by what each adds and taken over inverse squares, is 304 cm⁻¹.", "Optical vibrations at Γ, without the longitudinal shift, in cm⁻¹: 132 (×3), 154* (×3), 200 (×3), 316 (×2), 372* (×3), 399 (×3), 419 (×3), 443 (×2), 456* (×3), 463 (×2), 472, 490 (×3), 594 (×3), 597* (×3), 665, 692. Those marked * are infrared-active. The lowest one's kinetic energy is 97% Cd, and the highest one's 100% O. With the field that a long polar wave brings, the polar vibrations reach 689 cm⁻¹ at most, so the highest frequency is still the 692 of one that isn't polar.", "For comparison, the crystal was relaxed again and calculated wholly in PBEsol, with a U of 2.8 eV on Cr. Its volume there is 0.7% smaller. That gives a mean electronic permittivity of 5.53 and a static one of 10.6, with the lowest vibration at 128 cm⁻¹."]}, "run_times": {"this_calculation": ["Our DFT code, r²SCAN+U finite-difference Γ-point phonons with their ground state (14 atoms, 5×5×5 k-mesh, spin-polarised): 42 s on 16 vCPUs (AMD EPYC).", "Our DFT code, r²SCAN+U single point with Berry-phase polarisation, 5 runs (14 atoms, 5×5×5 k-mesh, spin-polarised): 55 s to 2.5 min each on 4 vCPUs (Intel Xeon), summing to 10 min.", "Our DFT code, HSE06 single point (14 atoms, 3×3×3 k-mesh, spin-polarised): 46 s on 16 vCPUs (Intel Xeon).", "Our DFT code, HSE06 DFPT permittivity and Born charges with their ground state (14 atoms, 3×3×3 k-mesh, spin-polarised): 51 s on 16 vCPUs (AMD EPYC).", "Our DFT code, PBEsol+U single point, 2 runs (14 atoms, spin-polarised): 11 s (4×4×4 k-mesh) and 15 s (6×6×6 k-mesh) on 4 vCPUs (Intel Xeon).", "Our DFT code, PBEsol+U relaxation (14 atoms, 4×4×4 k-mesh, spin-polarised, 4 steps): 26 s on 4 vCPUs (Intel Xeon).", "Our DFT code, PBEsol+U single point with band energies, 3 runs (14 atoms, 6×6×6 k-mesh, spin-polarised): from 11 s (bands at 17 k-points) to 19 s (bands at 18 k-points) on 4 vCPUs (Intel Xeon), summing to 46 s.", "Our DFT code, PBEsol+U DFPT Γ-point phonons, permittivity and Born charges with their ground state (14 atoms, 5×5×5 k-mesh, 6×6×6 k-mesh for the field's response in a reduced basis, spin-polarised): 2.0 min on 16 vCPUs (AMD EPYC).", "Together these used 1.9 vCPU-hours."]}}